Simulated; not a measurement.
{"formula": "C12H12BrNO5", "space_group": "P2_1", "property": "electric field gradients and quadrupole couplings", "method": {"name": "r²SCAN+rVV10", "program": "dft", "known_error": "In our tests on 74 crystals, 83 quadrupole couplings of various elements lay typically 10% from the measured ones, and within 25% four times in five, though small ones can be far off."}, "notes": ["The gradients are for atoms at rest. Vzz is the tensor's principal value of largest size. A coupling is the size of eQVzz/h, for the isotope's tabulated quadrupole moment Q (Stone, IAEA, INDC(NDS)-0833, 2021). A site's number counts its element's sites in the structure's order.", "Our tests had no ²H, and no ¹⁴N in a molecule. Where water or a CH₃, NH₃ or NH₄ group turns, a measured coupling is an average, and can be far smaller.", "The remaining notes are on the crystal's structure and ground state.", "In a crystal of molecules, the gap in r²SCAN+rVV10 was typically 35 to 45% narrower than by G₀W₀ in our tests."], "caution": "Some of these results are doubtful; see the notes after them.", "values": {"sites": {"C1": {"Vzz_1e21_V_per_m2": -3.52, "asymmetry": 0.36}, "C2": {"Vzz_1e21_V_per_m2": 2.47, "asymmetry": 0.22}, "C3": {"Vzz_1e21_V_per_m2": 2.63, "asymmetry": 0.29}, "C4": {"Vzz_1e21_V_per_m2": 0.76, "asymmetry": 0.42}, "C5": {"Vzz_1e21_V_per_m2": 3.17, "asymmetry": 0.04}, "C6": {"Vzz_1e21_V_per_m2": 3.35, "asymmetry": 0.08}, "C7": {"Vzz_1e21_V_per_m2": 5.29, "asymmetry": 0.17}, "C8": {"Vzz_1e21_V_per_m2": 2.35, "asymmetry": 0.45}, "C9": {"Vzz_1e21_V_per_m2": 4.41, "asymmetry": 0.25}, "C10": {"Vzz_1e21_V_per_m2": 3.58, "asymmetry": 0.9}, "C11": {"Vzz_1e21_V_per_m2": 2.8, "asymmetry": 0.84}, "C12": {"Vzz_1e21_V_per_m2": 2.95, "asymmetry": 0.76}, "H1": {"Vzz_1e21_V_per_m2": 2.88, "asymmetry": 0.07, "isotope": "2H", "quadrupole_coupling_size_MHz": 0.199, "highest_NQR_line_MHz": 0.153}, "H2": {"Vzz_1e21_V_per_m2": 2.86, "asymmetry": 0.07, "isotope": "2H", "quadrupole_coupling_size_MHz": 0.198, "highest_NQR_line_MHz": 0.152}, "H3": {"Vzz_1e21_V_per_m2": 2.79, "asymmetry": 0.03, "isotope": "2H", "quadrupole_coupling_size_MHz": 0.193, "highest_NQR_line_MHz": 0.146}, "H4": {"Vzz_1e21_V_per_m2": 2.79, "asymmetry": 0.04, "isotope": "2H", "quadrupole_coupling_size_MHz": 0.193, "highest_NQR_line_MHz": 0.147}, "H5": {"Vzz_1e21_V_per_m2": 2.83, "asymmetry": 0.02, "isotope": "2H", "quadrupole_coupling_size_MHz": 0.196, "highest_NQR_line_MHz": 0.148}, "H6": {"Vzz_1e21_V_per_m2": 2.71, "asymmetry": 0.07, "isotope": "2H", "quadrupole_coupling_size_MHz": 0.187, "highest_NQR_line_MHz": 0.144}, "H7": {"Vzz_1e21_V_per_m2": 2.86, "asymmetry": 0.07, "isotope": "2H", "quadrupole_coupling_size_MHz": 0.198, "highest_NQR_line_MHz": 0.152}, "H8": {"Vzz_1e21_V_per_m2": 2.66, "asymmetry": 0.07, "isotope": "2H", "quadrupole_coupling_size_MHz": 0.184, "highest_NQR_line_MHz": 0.141}, "H9": {"Vzz_1e21_V_per_m2": 2.78, "asymmetry": 0.06, "isotope": "2H", "quadrupole_coupling_size_MHz": 0.192, "highest_NQR_line_MHz": 0.147}, "H10": {"Vzz_1e21_V_per_m2": 2.69, "asymmetry": 0.05, "isotope": "2H", "quadrupole_coupling_size_MHz": 0.186, "highest_NQR_line_MHz": 0.142}, "H11": {"Vzz_1e21_V_per_m2": 2.47, "asymmetry": 0.05, "isotope": "2H", "quadrupole_coupling_size_MHz": 0.171, "highest_NQR_line_MHz": 0.13}, "H12": {"Vzz_1e21_V_per_m2": 4.0, "asymmetry": 0.17, "isotope": "2H", "quadrupole_coupling_size_MHz": 0.276, "highest_NQR_line_MHz": 0.219}, "O1": {"Vzz_1e21_V_per_m2": 15.0, "asymmetry": 0.42, "isotope": "17O", "quadrupole_coupling_size_MHz": 9.26, "highest_NQR_line_MHz": 2.69}, "O2": {"Vzz_1e21_V_per_m2": -13.9, "asymmetry": 0.07, "isotope": "17O", "quadrupole_coupling_size_MHz": 8.57, "highest_NQR_line_MHz": 2.57}, "O3": {"Vzz_1e21_V_per_m2": -21.5, "asymmetry": 0.74, "isotope": "17O", "quadrupole_coupling_size_MHz": 13.3, "highest_NQR_line_MHz": 3.67}, "O4": {"Vzz_1e21_V_per_m2": -18.0, "asymmetry": 0.92, "isotope": "17O", "quadrupole_coupling_size_MHz": 11.1, "highest_NQR_line_MHz": 2.98}, "O5": {"Vzz_1e21_V_per_m2": -21.5, "asymmetry": 0.74, "isotope": "17O", "quadrupole_coupling_size_MHz": 13.3, "highest_NQR_line_MHz": 3.68}, "N": {"Vzz_1e21_V_per_m2": -2.49, "asymmetry": 0.19, "isotope": "14N", "quadrupole_coupling_size_MHz": 1.23, "highest_NQR_line_MHz": 0.983}, "Br": {"Vzz_1e21_V_per_m2": 74.2, "asymmetry": 0.15, "Vzz_axis": "towards a neighbouring C", "isotope": "79Br", "quadrupole_coupling_size_MHz": 554, "highest_NQR_line_MHz": 278}}}, "structure": {"cell": {"a": 11.19, "b": 5.263, "c": 11.081, "beta": 108.09}, "sites": [["C", "2a", 0.0217, -0.0173, 0.179], ["C", "2a", 0.0737, 0.2087, 0.2366], ["C", "2a", 0.0776, 0.8449, 0.1038], ["C", "2a", 0.1338, 0.8543, 0.5393], ["C", "2a", 0.1852, 0.2938, 0.2208], ["C", "2a", 0.1877, 0.9338, 0.087], ["C", "2a", 0.2288, 0.7208, 0.4903], ["C", "2a", 0.245, 0.1571, 0.1473], ["C", "2a", 0.3616, 0.2322, 0.127], ["C", "2a", 0.4052, 0.9809, 0.5798], ["C", "2a", 0.4538, 0.3813, 0.1996], ["C", "2a", 0.4637, 0.5, 0.3252], ["H", "2a", 0.0272, 0.3189, 0.2914], ["H", "2a", 0.0343, 0.6719, 0.0581], ["H", "2a", 0.0393, 0.8131, 0.4763], ["H", "2a", 0.1413, 0.7875, 0.6345], ["H", "2a", 0.1479, 0.0592, 0.5422], ["H", "2a", 0.216, 0.5156, 0.4855], ["H", "2a", 0.2233, 0.4736, 0.2624], ["H", "2a", 0.2291, 0.7947, 0.3984], ["H", "2a", 0.2319, 0.8288, 0.028], ["H", "2a", 0.3778, 0.1528, 0.043], ["H", "2a", 0.4043, 0.3875, 0.3673], ["H", "2a", 0.4974, 0.8595, 0.3474], ["O", "2a", 0.3558, 0.7515, 0.578], ["O", "2a", 0.3565, 0.1567, 0.5118], ["O", "2a", 0.3691, 0.1051, 0.7928], ["O", "2a", 0.4227, 0.755, 0.3157], ["O", "2a", 0.4292, 0.8175, 0.9392], ["N", "2a", 0.4418, 0.9356, 0.8486], ["Br", "2a", 0.1314, 0.3596, 0.8037]], "relaxed_in": "r²SCAN+rVV10", "starting_structure": "a measured one from the Crystallography Open Database"}, "ground_state": {"method": "r²SCAN+rVV10", "program": "dft", "energy_above_hull_meV_per_atom": 368, "magnetic_order": "none"}, "notes_on_the_results": {"notes": ["By Löwdin's projections, Br's p orbital along the axis of Vzz holds 1.18 electrons, and the two across it 1.93 each on average. These counts move charge from anions to cations, so they compare only between sites with like neighbours, and to about 0.03 electron. In our tests such counts followed large changes of a gradient, but not always those of about 10%.", "Where the asymmetry is near 1, Vzz's sign and axis say little.", "The remaining notes are on the crystal's structure and ground state.", "Its volume ends 6% smaller than in the measured structure from which it began. The calculation leaves out thermal and zero-point expansion."]}, "run_times": {"this_property": ["r²SCAN+rVV10 single point with electric field gradients (62 atoms, 72 k-points): 40 s on 16 vCPUs (Intel Xeon).", "r²SCAN+rVV10 single point (62 atoms, 72 k-points): 77 s on 16 vCPUs (Intel Xeon).", "Together these used 31 vCPU-minutes."]}}